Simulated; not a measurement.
{"formula": "Mn3NiAl4", "space_group": "Pmmm", "property": "relaxed structure and formation energy", "method": {"name": "r²SCAN", "program": "dft", "known_error": "On magnetic metals in our tests, it missed measured formation enthalpies by 0.08 eV per atom and volumes by 2% on average. Its competing phases and elements may have used any of our builds. Put on one zero, their energies agreed within 0.13 meV per atom in nine of ten, but about one magnetic run in fifty ended in another state."}, "notes": ["A learned potential took the relaxation's first steps, and DFT finished it. No distortion of lower symmetry was looked for, except any that an order of spins or orbitals brings, so the crystal may be unstable against one.", "The hull is built from a list of measured and predicted phases of these elements, in the same method. Most of those were relaxed by a learned potential and then loosely by DFT, which in a few left the potential's cell as it was.", "In our tests the cohesive energies of 22 transition metals missed by 0.4 eV per atom on average, and a compound carries its elements' errors in proportion.", "The states at the Fermi level are averaged over about 0.1 eV.", "A label such as Mn1 counts that element's sites, in the structure's order.", "The formation energy is relative to antiferromagnetic δ-Mn (lower in r²SCAN than its usual form), ferromagnetic fcc Ni and fcc Al.", "r²SCAN can give a metal moments that are too large, or that the real one lacks, and can choose the wrong order.", "r²SCAN's large moments on Mn made several metals' volumes over 5% too large in our tests."], "caution": "Some of these results are doubtful; see the notes after them.", "structure": {"cell": {"a": 3.333, "b": 3.968, "c": 7.968}, "sites": [["Mn", "1a", 0, 0, 0], ["Mn", "2r", 0, 0.5, 0.2504], ["Ni", "1c", 0, 0, 0.5], ["Al", "1f", 0.5, 0.5, 0], ["Al", "1h", 0.5, 0.5, 0.5], ["Al", "2s", 0.5, 0, 0.2572]], "relaxed_in": "r²SCAN", "before_relaxation": {"source": "a calculated one from the Alexandria database", "space_group": "Pmmm", "cell": {"a": 3.371, "b": 3.885, "c": 7.853}, "sites": [["Mn", "1a", 0, 0, 0], ["Mn", "2r", 0, 0.5, 0.2504], ["Ni", "1c", 0, 0, 0.5], ["Al", "1f", 0.5, 0.5, 0], ["Al", "1h", 0.5, 0.5, 0.5], ["Al", "2s", 0.5, 0, 0.2535]]}}, "values": {"formation_energy_eV_per_atom": -0.369, "energy_above_hull_meV_per_atom": 43, "cohesive_energy_eV_per_atom": 3.96, "band_gap_eV": 0.0, "states_at_fermi_level_per_eV_per_atom": 0.45, "unenhanced_sommerfeld_coefficient_mJ_per_K2_per_mol_of_atoms": 1.07, "density_g_per_cm3": 5.22, "volume_Å3_per_atom": 13.17, "magnetic_order": "antiferromagnetic", "kind_of_order_is_decided_in_this_method": true, "net_moment_μB_per_formula_unit": 0.0, "dimensions_of_bonding": 3, "is_polar": false, "nearest_neighbours_Å": {"Ni–Al": 2.55, "Mn–Al": 2.59}, "neighbours": {"Mn1": "8 Al (4 at 2.59 and 4 at 2.64 Å) and 4 Mn at 2.81 Å [cuboctahedron]", "Mn2": "8 Al (6 at 2.59 and 2 at 2.60 Å), 2 Ni at 2.81 Å and 2 Mn at 2.81 Å [cuboctahedron]", "Ni": "8 Al (4 at 2.55 and 4 at 2.59 Å) and 4 Mn at 2.81 Å [cuboctahedron]", "Al1": "8 Mn (4 at 2.59 and 4 at 2.60 Å) and 4 Al at 2.85 Å [cuboctahedron]", "Al2": "4 Ni at 2.59 Å, 4 Mn at 2.59 Å and 4 Al at 2.77 Å [cuboctahedron]", "Al3": "2 Ni at 2.55 Å, 6 Mn (4 at 2.59 and 2 at 2.64 Å) and 4 Al (2 at 2.77 and 2 at 2.85 Å) [cuboctahedron]"}, "shortest_distances_of_other_pairs_Å": {"Ni–Ni": 3.33}, "lowest_mixture_of_other_formulas": [{"formula": "MnAl", "space_group": "P4/mmm", "share_of_atoms": 0.75, "formation_energy_eV_per_atom": -0.324, "structure_is_from": "the Materials Project"}, {"formula": "NiAl", "space_group": "Pm-3m", "share_of_atoms": 0.25, "formation_energy_eV_per_atom": -0.676, "structure_is_from": "the Materials Project"}], "energy_above_that_mixture_meV_per_atom": 43}, "notes_on_the_results": {"notes": ["Another structure of this formula, one built by analogy with a form of Fe₃NiAl₄, in space group P4/mmm, lies 38 meV per atom below the crystal. That structure has a formation energy of −0.407 eV per atom and 13.3 Å³ per atom, and is listed with 8 atoms in its primitive cell. On its own mesh of k-points, that structure's gap is zero in r²SCAN.", "The relaxed crystal is itself among the listed phases, one from Alexandria."]}, "run_times": {"relaxation_and_ground_state": ["The learned potential PET-OMat, first guess at the structure, which DFT may not use (8 atoms): 8 s on 4 vCPUs (Intel Xeon).", "r²SCAN single point, 16 runs (8 atoms): from 13 s (100 k-points, spin-polarised) to 25 s (486 k-points, spin-polarised, light settings) on 4 vCPUs (Intel Xeon), summing to 5.7 min.", "r²SCAN single point, 27 runs (spin-polarised): from 4 s (16 atoms, 224 k-points, light settings) to 44 s (32 atoms, 112 k-points, light settings) on 16 vCPUs, summing to 5.8 min.", "r²SCAN relaxation, 6 runs (spin-polarised): from 10 s (8 atoms, 880 k-points, 5 steps) to 33 s (16 atoms, 200 k-points, 8 steps) on 16 vCPUs, summing to 2.2 min.", "r²SCAN single point with band energies (16 atoms, 450 k-points, bands at 210 k-points, spin-polarised): 33 s on 16 vCPUs (Intel Xeon).", "Together these used 2.7 vCPU-hours."]}}